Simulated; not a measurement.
{"formula": "Sc2Pt4AlSi", "space_group": "Amm2", "property": "orbital make-up of the electronic states", "method": {"name": "r²SCAN, with Löwdin's projections of the states", "program": "our DFT code", "known_error": "In our tests on 61 crystals, our DFT code and VASP agreed within 0.05 eV on a centre and 1 point on a share nine times in ten, but another choice of orbitals often changes a share by 10 to 60% of itself, and typically moves a centre by 0.1 eV, or by 0.3 for an early metal's d and 0.7 for a metal's p."}, "notes": ["Our DFT code projects the states on free atoms' orbitals, made orthogonal by Löwdin's method, and our own script averages over energy, so counts and shares are approximate.", "A shell's centre is the mean energy of the middle 80% of its filled states, over all its element's atoms, and its marks are the means around their 10% and 90% points. Its count includes its share of the bonds, so a formally empty shell has one too.", "Energies are from the Fermi level, and states are counted down to −12 eV, or −17 for Sc 3d, Al 3p and Si 3p. A shell may have gaps between its marks, so its centre is a mean and needn't be a level. Weight in a distant band can pull a mark far out, and the centre too.", "Densities of states are of both spins, and are converged to about 5%, except beside narrow peaks and in dips. Those at the Fermi level are averaged over about 0.1 eV, so beside a steep edge they take in its tail.", "The rest of the states lies in shells that aren't named, such as most elements' outer s, or in no orbital, as between the atoms. Most metals' empty p shells aren't projected on, so their neighbours' counts and shares take in part of that weight.", "The d shell of Sc is wide enough to take in part of the neighbours' states, so its weight in the filled states and at the Fermi level can be too high.", "These states are calculated without spin–orbit coupling, which would split Pt 5d."], "structure": {"cell": {"a": 7.113, "b": 3.556, "c": 10.193}, "sites": [["Sc", "2a", 0, 0, 0], ["Sc", "2b", 0.5, 0, 0.086], ["Pt", "4c", 0.2062, 0, 0.6772], ["Pt", "4c", 0.3017, 0, 0.4076], ["Al", "2a", 0, 0, 0.2779], ["Si", "2b", 0.5, 0, 0.8072]], "relaxed_in": "r²SCAN", "starting_structure": "a calculated one from the Open Quantum Materials Database"}, "values": {"filled_shells": {"Sc 3d": {"electrons_per_atom": 1.8, "centre_eV": -2.49, "lower_mark_eV": -5.8, "upper_mark_eV": -0.3}, "Pt 5d": {"electrons_per_atom": 9.0, "centre_eV": -3.76, "lower_mark_eV": -5.7, "upper_mark_eV": -1.7}, "Al 3p": {"electrons_per_atom": 2.3, "centre_eV": -3.91, "lower_mark_eV": -7.0, "upper_mark_eV": -0.6}, "Si 3p": {"electrons_per_atom": 2.9, "centre_eV": -4.62, "lower_mark_eV": -7.1, "upper_mark_eV": -0.8}}, "states_at_the_fermi_level_per_eV_per_atom": 0.27, "mean_states_per_eV_per_atom_in_ranges_from_the_fermi_level": {"−1.5 to 0 eV": 0.51, "−0.3 to 0 eV": 0.43, "0 to 0.3 eV": 0.21, "0 to 1.5 eV": 0.35}, "shares_at_the_fermi_level_percent": {"Sc 3d": 33, "Pt 5d": 23, "Al 3p": 13, "Si 3p": 11, "the rest": 20}, "states_at_the_fermi_level_per_eV_per_atom_of_its_element": {"Sc 3d": 0.36, "Pt 5d": 0.13, "Al 3p": 0.28, "Si 3p": 0.23}}, "ground_state": {"method": "r²SCAN", "program": "our DFT code", "energy_above_hull_meV_per_atom": 42, "magnetic_order": "none"}, "notes_on_the_results": {"notes": ["Within 1.5 eV of the Fermi level the density of states, per eV and atom and averaged over about 0.1 eV, is highest (0.78) at +1.45 eV. Within 1.5 eV of the Fermi level it is lowest (0.18) at +0.35 eV."]}, "run_times": {"this_property": ["Our DFT code, r²SCAN single point with density of states (8 atoms, 605 k-points, 3,600-point k-mesh for the density of states): 44 s on 16 vCPUs (AMD EPYC)."]}}